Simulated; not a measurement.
{"formula": "ZrTiO4", "space_group": "P2/c", "property": "point defect", "of": {"defect": "interstitial H"}, "method": {"name": "HSE06 supercell at one k-point, with the atoms held where r²SCAN left them after a search in PBEsol, and corrected for its size", "program": "VASP 6.6.1, with our DFT code for the band gap and the permittivities, and pydefect 0.10.1 for the correction", "known_error": "Hydrogen's levels were 0.09 eV from measured ones on average in eight semiconductors, though in wide gaps it came out deep where a shallow state is also seen."}, "notes": ["Charges from +1 to −1 were calculated, in a supercell of 96 atoms whose images lie 10.4 Å apart. There, at one mean-value k-point, away from Γ, VASP relaxed twelve defect structures with PBEsol, and then, with r²SCAN, the best at each charge that the defect held. A relaxation stops, often at its first step in the second functional, once it is predicted to gain under 4 meV more in the first or 8 meV in the second, and that gain is counted. One that runs out of steps may have up to 50 meV left. The size correction (after Kumagai and Oba) uses a static permittivity of 20 to 43 by axis.", "Only its likeliest places were calculated, so a lower one may have been missed. Only the nearest neighbours are listed, so longer bonds may be left out.", "The remaining notes are on the crystal's structure and ground state.", "In a wide-gap oxide of Ti, V, Nb, Ta, Mo or W, the gap in r²SCAN is typically 0 to 15% below the measured edge of absorption, by our tests."], "caution": "Some of these results are doubtful; see the notes after them.", "structure": {"cell": {"a": 4.901, "b": 5.186, "c": 5.047, "beta": 97.34}, "sites": [["Zr", "2e", 0, 0.237, 0.25], ["Ti", "2f", 0.5, 0.6948, 0.25], ["O", "4g", 0.239, 0.0776, 0.5915], ["O", "4g", 0.2558, 0.4355, 0.9941]], "relaxed_in": "r²SCAN", "starting_structure": "a calculated one from the Alexandria database"}, "values": {"host_band_gap_eV": 4.74, "stable_charges": [1, 0, -1], "transition_levels": [{"charges": "+1/0", "above_valence_band_eV": 4.03, "below_conduction_band_eV": 0.71}, {"charges": "0/-1", "above_valence_band_eV": 4.24, "below_conduction_band_eV": 0.51}]}, "ground_state": {"method": "r²SCAN", "program": "our DFT code", "energy_above_hull_meV_per_atom": 5, "magnetic_order": "none"}, "notes_on_the_results": {"notes": ["VASP then ran HSE06 on four of the defect's structures and on the perfect cell, with the atoms held. Those are the states that were stable in r²SCAN or might become so, and the hybrid hasn't tested any other charge. The valence-band top is the perfect cell's highest level, moved by r²SCAN's step from its k-point to the true top, and the gap of 4.7 eV is HSE06's by our DFT code.", "As the Fermi level rises through the gap, the defect's charge goes from +1 to 0, then −1. (+1/0) lies 4.03 eV above the valence-band top and 0.71 eV below the conduction-band bottom. (0/−1) lies 4.24 eV above the valence-band top and 0.51 eV below the conduction-band bottom.", "Counting from the valence-band top, the study from r²SCAN's energies, in the same gap, has (+1/−1) at 4.01 eV.", "At a charge of +1, it has 1 O at 1.00 Å. At a charge of 0, with one unpaired electron and 90% of the atoms' spin on one Ti, it has 1 O at 0.99 Å. At a charge of −1, it has 1 Ti at 1.87 Å, 1 Zr at 1.93 Å and 4 O at 2.10 to 2.25 Å.", "The charge 0 is stable by only 0.10 eV, which is within this method's error, so it may not be stable at all. In such a compound of Ti, HSE06's gap may be too wide as well as too narrow, and the levels' depths err with it."]}, "run_times": {"this_property": ["Our DFT code, r²SCAN single point (12 atoms, 90 k-points): 8 s on 4 vCPUs (AMD EPYC).", "Our DFT code, HSE06 single point with band energies (12 atoms, 40 k-points, bands at 6 k-points): 50 s on 16 vCPUs (AMD EPYC).", "Our DFT code, r²SCAN single point with band energies (12 atoms, 160 k-points, bands at 4 k-points): 12 s on 4 vCPUs (AMD EPYC).", "Our DFT code, r²SCAN DFPT Γ-point phonons, permittivity and Born charges with their ground state (12 atoms, 90 k-points, further k-points of its own for the field's response): 20 s on 16 vCPUs (AMD EPYC).", "pydefect, finite-size charge corrections, 17 runs: 2 to 5 s each on 4 vCPUs, summing to 54 s.", "Its runs, timed or not, include those on the perfect crystal, and the semilocal search for the defect's structures."]}}